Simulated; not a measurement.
{"formula": "NiMn5(PO4)6", "space_group": "R3", "property": "band gap", "method": {"name": "HSE06, without phonons or spin–orbit coupling", "program": "dft", "known_error": "In our tests on 44 magnetic insulators of 3d metals, HSE06 missed the measured gap, mostly an edge of absorption, by 0.7 eV on average, and was usually too wide."}, "notes": ["The least direct gap is taken within one spin.", "HSE06's band edges were sought on its k-mesh, at points where the ground state's bands lie at or near their edges, and where its own levels pointed to a narrower gap. So a place that symmetry doesn't fix is usually taken from those bands, and is only rough.", "Coordinates of k are in the reciprocal axes of the conventional cell.", "The remaining notes are on the crystal's structure and ground state.", "r²SCAN+U can choose the wrong magnetic order, or give one to a crystal that really has none."], "caution": "The crystal's structure or ground state is in some doubt; see the notes after the results.", "structure": {"cell": {"a": 8.391, "c": 20.745}, "sites": [["Ni", "3a", 0, 0, 0.0023], ["Mn", "3a", 0, 0, 0.1402], ["Mn", "3a", 0, 0, 0.2856], ["Mn", "3a", 0, 0, 0.4991], ["Mn", "3a", 0, 0, 0.6413], ["Mn", "3a", 0, 0, 0.7867], ["P", "9b", 0.0049, 0.7172, 0.3941], ["P", "9b", 0.0009, 0.2912, 0.8941], ["O", "9b", 0.0172, 0.8171, 0.3309], ["O", "9b", 0.0094, 0.1949, 0.8322], ["O", "9b", -0.0105, 0.1687, 0.559], ["O", "9b", 0.0457, 0.8411, 0.0694], ["O", "9b", 0.1445, 0.4495, 0.622], ["O", "9b", 0.1325, 0.629, 0.1199], ["O", "9b", 0.1856, 0.479, 0.8896], ["O", "9b", 0.1699, 0.6808, 0.3894]], "relaxed_in": "r²SCAN+U (U = 2.4 eV on Ni and 1.7 eV on Mn)", "starting_structure": "a calculated one from the Materials Project"}, "values": {"band_gap_eV": 1.5, "gap_type": "indirect, but nearly direct", "valence_top_at": "near k = (0.01, 0.01, 0.31)", "conduction_bottom_at": "zone-boundary point k = (0, 0.5, 1)", "least_direct_gap_eV": 1.51, "least_direct_gap_at": "near k = (0.01, 0.12, 0.28)", "sizes_of_the_largest_moments_within_atomic_spheres_μB": {"Mn": 4.35, "Ni": 1.73}}, "ground_state": {"method": "r²SCAN+U", "program": "dft", "energy_above_hull_meV_per_atom": 61, "band_gap_eV": 0.61, "magnetic_order": "ferrimagnetic", "kind_of_order_is_decided_in_this_method": false}, "notes_on_the_results": {"notes": ["Both edges belong to the majority spin.", "The remaining notes are on the crystal's structure and ground state.", "The magnetic order is undecided, since the lowest states are too close to rank with confidence."]}, "run_times": {"this_property": ["HSE06 single point with band energies (36 atoms, 16 k-points, bands at 4 k-points, spin-polarised): 2.1 min on 16 vCPUs (AMD EPYC)."]}}